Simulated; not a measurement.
{"material": "amorphous Sr₀.₆Si₀.₄O₁.₄ on Si", "family": "amorphous insulators on silicon, germanium and other cubic channels", "design": {"channel": "Si", "host": "Sr", "guest": "Si", "share": 0.4, "nitrogen": 0}, "what": "one periodic stack of amorphous Sr₀.₆Si₀.₄O₁.₄ and Si(001), with two interfaces", "formula": "Sr30O86Si108", "method": "A stack is periodic, with two abrupt interfaces on Si(001), and has no native oxide, interlayer, hydrogen or fixed charge. The insulator has just enough extra anions to take the electrons of the faces' cut bonds. The insulator was melted and quenched between the faces by the learned potential PET-MAD, with every mass set to 25 u, under restraints that keep the channel whole, its back bonds free of anions, the anions apart and the film unpolarised. Then r²SCAN relaxed it for up to about eight steps at one k-point, with the channel's inner planes held, and lined up the two sides by the potentials at their atoms. The insulator's edges are medians over 6 cells of the glass alone, which PET-MAD quenched and r²SCAN relaxed. They are from PBE0 with 1/ε∞ of exact exchange, in one snapshot of PET-MAD's zero-point and 300 K vibrations. The channel's edges are HSE06's at r²SCAN's lattice, with the valence edge raised as spin–orbit coupling raises r²SCAN's. The code is our DFT code, but for the channel's lattice and spin–orbit shift and the glass's ε∞, which are VASP's.", "check_against_measurements": {"summary": "This method failed its check, against internal photoemission from one group on 12 channels and photoemission from seven groups on silicon. Between channels, a change in the insulator's conduction edge over the channel's valence edge was 0.68 eV off (root mean square), where 0.5 was allowed and predicting no change gives 0.70. A change of insulator was 0.69 eV off for electrons, against 0.64, and 0.87 for holes, against 0.92. Without silica, both were about twice as far off as predicting no change. Against internal photoemission, the conduction edges of insulators other than silica lay 0.5 eV too low on silicon, on average, and 0.5 eV too high on germanium. Barriers for holes were 0.7 eV too high on average, and Al₂O₃'s and HfO₂'s on silicon 0.9 to 2.3 eV too high. Nine of the alloy channels weren't compared, SiGe among them. The channel's gap, which the barrier for electrons subtracts, is unchecked, as are the density, the permittivity and the bonds.", "properties": {}}, "caveats": ["The potential feels no long-range field, and it sets where the ions near the interface end up, and so the interface's dipole. Melting eight pairs again in r²SCAN moved their mean barriers by up to 0.7 eV, and the standard errors leave that out.", "A stack has a gap if r²SCAN gives it over 0.3 eV at its one k-point. The others are averaged in, and the mean is unsound if they are the majority.", "By our own rule, a cell is partly crystallised if its cations' strongest Bragg peak is over half a perfect crystal's. Glassy ones have 0.15 to 0.4 of it, and some lie between.", "The hybrid's gaps of these glasses can miss those of real films by about 2 eV either way. Silica's is 9.9 eV against a measured 8.9 (Afanas'ev and Stesmans, 2000)."], "this_stack": {"electron_barrier_ev": 1.186, "hole_barrier_ev": 4.064, "r2scan_gap_at_one_k_point_ev": 1.224}, "mean_of_all_stacks": {"electron_barrier_ev": 1.841, "hole_barrier_ev": 3.411, "percent_with_a_gap": 100.0}, "partly_crystallised": false, "strongest_bragg_peak_of_the_cations": 0.166, "mean_atom_of_the_channel_faces": {"bonds_to_insulator_anions": 2.062, "bonds_to_insulator_cations": 0.0, "bonds_along_the_face": 0.0, "share_with_under_four_bonds": 0.0}, "largest_force_left_ev_angstrom": 0.115, "quench_ps": 13.8, "structure_from_learned_potential": {"lattice_angstrom": [[10.88, 0.0, 0.0], [0.0, 10.88, 0.0], [0.0, 0.0, 33.926]], "sites_fractional": [["Si", 0.9858, 0.9892, 0.402], ["Si", 0.271, 0.2653, 0.3989], ["Si", 0.9865, 0.4758, 0.4062], ["Si", 0.2694, 0.7722, 0.4052], ["Si", 0.4819, 0.9752, 0.4001], ["Si", 0.7671, 0.272, 0.4064], ["Si", 0.4744, 0.4908, 0.4026], ["Si", 0.7688, 0.7764, 0.3984], ["Si", 0.1238, 0.3749, 0.3623], ["Si", 0.3787, 0.1225, 0.3601], ["Si", 0.1302, 0.8792, 0.3632], ["Si", 0.3698, 0.6303, 0.3619], ["Si", 0.6247, 0.3792, 0.3649], ["Si", 0.8718, 0.1299, 0.3633], ["Si", 0.6227, 0.8743, 0.3587], ["Si", 0.8805, 0.6226, 0.3641], ["Si", 0.9993, 0.2498, 0.3217], ["Si", 0.2496, 0.0015, 0.3207], ["Si", 0.0038, 0.7504, 0.3226], ["Si", 0.2478, 0.5016, 0.3215], ["Si", 0.5047, 0.2518, 0.3218], ["Si", 0.75, 0.0039, 0.321], ["Si", 0.4988, 0.7467, 0.3203], ["Si", 0.7506, 0.5016, 0.3228], ["Si", 0.125, 0.125, 0.2806], ["Si", 0.375, 0.375, 0.2806], ["Si", 0.125, 0.625, 0.2806], ["Si", 0.375, 0.875, 0.2806], ["Si", 0.625, 0.125, 0.2806], ["Si", 0.875, 0.375, 0.2806], ["Si", 0.625, 0.625, 0.2806], ["Si", 0.875, 0.875, 0.2806], ["Si", 0.0, 0.0, 0.2405], ["Si", 0.25, 0.25, 0.2405], ["Si", 0.0, 0.5, 0.2405], ["Si", 0.25, 0.75, 0.2405], ["Si", 0.5, 0.0, 0.2405], ["Si", 0.75, 0.25, 0.2405], ["Si", 0.5, 0.5, 0.2405], ["Si", 0.75, 0.75, 0.2405], ["Si", 0.125, 0.375, 0.2004], ["Si", 0.375, 0.125, 0.2004], ["Si", 0.125, 0.875, 0.2004], ["Si", 0.375, 0.625, 0.2004], ["Si", 0.625, 0.375, 0.2004], ["Si", 0.875, 0.125, 0.2004], ["Si", 0.625, 0.875, 0.2004], ["Si", 0.875, 0.625, 0.2004], ["Si", 0.0, 0.25, 0.1603], ["Si", 0.25, 0.0, 0.1603], ["Si", 0.0, 0.75, 0.1603], ["Si", 0.25, 0.5, 0.1603], ["Si", 0.5, 0.25, 0.1603], ["Si", 0.75, 0.0, 0.1603], ["Si", 0.5, 0.75, 0.1603], ["Si", 0.75, 0.5, 0.1603], ["Si", 0.125, 0.125, 0.1203], ["Si", 0.375, 0.375, 0.1203], ["Si", 0.125, 0.625, 0.1203], ["Si", 0.375, 0.875, 0.1203], ["Si", 0.625, 0.125, 0.1203], ["Si", 0.875, 0.375, 0.1203], ["Si", 0.625, 0.625, 0.1203], ["Si", 0.875, 0.875, 0.1203], ["Si", 0.9964, 0.0017, 0.0803], ["Si", 0.2533, 0.2519, 0.0785], ["Si", 0.0008, 0.4974, 0.0787], ["Si", 0.2496, 0.7508, 0.0805], ["Si", 0.4989, 0.0013, 0.0796], ["Si", 0.7482, 0.2533, 0.0813], ["Si", 0.4968, 0.501, 0.0792], ["Si", 0.7511, 0.7471, 0.0776], ["Si", 0.1326, 0.3801, 0.0371], ["Si", 0.3714, 0.1201, 0.0378], ["Si", 0.1251, 0.8785, 0.0415], ["Si", 0.373, 0.6275, 0.0389], ["Si", 0.6156, 0.3662, 0.041], ["Si", 0.8775, 0.1368, 0.0413], ["Si", 0.6264, 0.88, 0.0387], ["Si", 0.8716, 0.6128, 0.0364], ["Si", 0.0344, 0.2233, 0.001], ["Si", 0.2436, 0.9969, 0.9968], ["Si", 0.021, 0.7343, 0.0037], ["Si", 0.2303, 0.5327, 0.9952], ["Si", 0.5136, 0.2254, 0.998], ["Si", 0.7306, 0.0374, 0.0034], ["Si", 0.4671, 0.7845, 0.002], ["Si", 0.7398, 0.4731, 0.9981], ["O", 0.3958, 0.6217, 0.5359], ["O", 0.2439, 0.2102, 0.4415], ["O", 0.4331, 0.2402, 0.7882], ["O", 0.3599, 0.8818, 0.9965], ["O", 0.1356, 0.1499, 0.6498], ["O", 0.4708, 0.9535, 0.5835], ["Si", 0.6379, 0.656, 0.8555], ["O", 0.8301, 0.0671, 0.6324], ["O", 0.9333, 0.4538, 0.9072], ["O", 0.7889, 0.3729, 0.9656], ["O", 0.0816, 0.3658, 0.8363], ["Sr", 0.1565, 0.3616, 0.9099], ["O", 0.7236, 0.2327, 0.4505], ["O", 0.7041, 0.5397, 0.8364], ["O", 0.9943, 0.2434, 0.5306], ["O", 0.1827, 0.3918, 0.6818], ["O", 0.5941, 0.1232, 0.6503], ["O", 0.2378, 0.9818, 0.948], ["O", 0.3636, 0.2627, 0.5962], ["Sr", 0.58, 0.7023, 0.4892], ["O", 0.5879, 0.9456, 0.518], ["Sr", 0.5939, 0.9769, 0.7102], ["O", 0.644, 0.5599, 0.9731], ["O", 0.7511, 0.8277, 0.7664], ["O", 0.7287, 0.755, 0.4434], ["O", 0.2259, 0.786, 0.6359], ["O", 0.8663, 0.8776, 0.8999], ["O", 0.1896, 0.1088, 0.8846], ["O", 0.9991, 0.274, 0.9562], ["Sr", 0.2617, 0.8111, 0.562], ["Si", 0.852, 0.8673, 0.9461], ["O", 0.1569, 0.5869, 0.8581], ["Si", 0.1798, 0.2417, 0.6858], ["O", 0.8142, 0.4821, 0.5808], ["Sr", 0.6962, 0.0783, 0.8868], ["Si", 0.7994, 0.8524, 0.8122], ["O", 0.8481, 0.2351, 0.8965], ["Si", 0.6934, 0.2774, 0.7344], ["O", 0.749, 0.2904, 0.6228], ["O", 0.4894, 0.6535, 0.8538], ["Sr", 0.2714, 0.5105, 0.4764], ["Si", 0.468, 0.0096, 0.5387], ["O", 0.9056, 0.6747, 0.7247], ["O", 0.84, 0.7303, 0.5776], ["Sr", 0.9667, 0.4548, 0.7209], ["O", 0.33, 0.3199, 0.5158], ["Sr", 0.5198, 0.35, 0.644], ["O", 0.0096, 0.0272, 0.4469], ["Si", 0.737, 0.1655, 0.651], ["O", 0.1002, 0.2113, 0.7257], ["Sr", 0.7081, 0.9337, 0.582], ["O", 0.1934, 0.8459, 0.7102], ["Si", 0.9529, 0.82, 0.5548], ["O", 0.5153, 0.4077, 0.5578], ["Sr", 0.2534, 0.0363, 0.7405], ["O", 0.5511, 0.0367, 0.4365], ["Sr", 0.1453, 0.1226, 0.4964], ["O", 0.2757, 0.5029, 0.9513], ["O", 0.29, 0.447, 0.8051], ["O", 0.7457, 0.7751, 0.9628], ["O", 0.7136, 0.8018, 0.6909], ["O", 0.1326, 0.1152, 0.9949], ["O", 0.5823, 0.3615, 0.7188], ["Si", 0.2943, 0.7871, 0.6798], ["O", 0.6245, 0.1284, 0.9845], ["Si", 0.6423, 0.6821, 0.9474], ["O", 0.4989, 0.1643, 0.5382], ["Sr", 0.3575, 0.397, 0.7379], ["Si", 0.5221, 0.121, 0.788], ["O", 0.0612, 0.7356, 0.5361], ["O", 0.9773, 0.8036, 0.9623], ["O", 0.506, 0.741, 0.9545], ["Sr", 0.3205, 0.6768, 0.905], ["Sr", 0.0285, 0.9323, 0.6566], ["O", 0.6797, 0.6572, 0.9021], ["Sr", 0.2367, 0.2115, 0.8244], ["O", 0.4181, 0.8744, 0.6783], ["O", 0.7926, 0.5929, 0.5123], ["O", 0.4951, 0.54, 0.4471], ["O", 0.8693, 0.8868, 0.5212], ["Si", 0.802, 0.437, 0.6277], ["O", 0.822, 0.997, 0.8209], ["Si", 0.2907, 0.0201, 0.9054], ["Sr", 0.4605, 0.8739, 0.8273], ["Sr", 0.4818, 0.2274, 0.4635], ["O", 0.0063, 0.9149, 0.5867], ["O", 0.3351, 0.6446, 0.6901], ["O", 0.3544, 0.3185, 0.8844], ["Sr", 0.9288, 0.1005, 0.7593], ["O", 0.7689, 0.2048, 0.6972], ["Sr", 0.9438, 0.6593, 0.8837], ["Si", 0.153, 0.4913, 0.8197], ["O", 0.5601, 0.0712, 0.8304], ["Si", 0.8234, 0.7976, 0.7232], ["O", 0.9371, 0.4265, 0.6457], ["O", 0.8054, 0.3297, 0.7612], ["Si", 0.4571, 0.2442, 0.9096], ["O", 0.9161, 0.9159, 0.7193], ["O", 0.4552, 0.0019, 0.7666], ["O", 0.6415, 0.1526, 0.7584], ["Si", 0.4161, 0.2883, 0.5529], ["O", 0.4304, 0.5583, 0.6123], ["O", 0.8764, 0.3744, 0.4162], ["Sr", 0.5564, 0.6715, 0.6643], ["O", 0.3721, 0.3776, 0.4121], ["O", 0.4573, 0.2799, 0.957], ["O", 0.312, 0.8942, 0.8798], ["Si", 0.8829, 0.3333, 0.9303], ["Si", 0.771, 0.6078, 0.5585], ["O", 0.3306, 0.9899, 0.5215], ["O", 0.2116, 0.7129, 0.4444], ["O", 0.3267, 0.2058, 0.6942], ["Sr", 0.8751, 0.3787, 0.4946], ["Sr", 0.9743, 0.7308, 0.4689], ["O", 0.9254, 0.7793, 0.8224], ["Sr", 0.856, 0.3735, 0.8368], ["O", 0.6912, 0.5074, 0.6484], ["O", 0.0321, 0.512, 0.4504], ["O", 0.1228, 0.6377, 0.986], ["Sr", 0.7566, 0.9993, 0.4686], ["O", 0.6196, 0.631, 0.5659], ["O", 0.6804, 0.7931, 0.8381], ["O", 0.1148, 0.026, 0.7947], ["O", 0.3814, 0.871, 0.4156], ["O", 0.4246, 0.0941, 0.9086], ["Sr", 0.3676, 0.0693, 0.6345], ["Sr", 0.2145, 0.5508, 0.6361], ["Sr", 0.0247, 0.9808, 0.8576], ["Sr", 0.4937, 0.413, 0.8377], ["O", 0.0775, 0.5425, 0.7816], ["O", 0.809, 0.9997, 0.963], ["Sr", 0.0701, 0.7594, 0.7665], ["Si", 0.484, 0.5538, 0.5678], ["O", 0.8799, 0.8787, 0.4078], ["Sr", 0.9841, 0.218, 0.5982], ["O", 0.5858, 0.2725, 0.8887]]}, "structure_after_r2scan": {"lattice_angstrom": [[10.88, 0.0, 0.0], [0.0, 10.88, 0.0], [0.0, 0.0, 33.926]], "sites_fractional": [["Si", 0.9874, 0.9879, 0.4014], ["Si", 0.2687, 0.2659, 0.3979], ["Si", 0.9866, 0.4757, 0.4041], ["Si", 0.2725, 0.7705, 0.4047], ["Si", 0.4823, 0.9746, 0.3999], ["Si", 0.7686, 0.2708, 0.4048], ["Si", 0.4764, 0.4884, 0.4011], ["Si", 0.7691, 0.7748, 0.3974], ["Si", 0.1237, 0.375, 0.361], ["Si", 0.3773, 0.1214, 0.3603], ["Si", 0.1313, 0.8779, 0.3632], ["Si", 0.3718, 0.6296, 0.3614], ["Si", 0.6257, 0.3773, 0.364], ["Si", 0.8734, 0.1287, 0.3629], ["Si", 0.6229, 0.8744, 0.3585], ["Si", 0.8803, 0.6227, 0.3632], ["Si", 0.9989, 0.2493, 0.321], ["Si", 0.2496, 0.0006, 0.3205], ["Si", 0.0043, 0.7508, 0.3222], ["Si", 0.249, 0.5019, 0.321], ["Si", 0.5034, 0.2504, 0.3215], ["Si", 0.7505, 0.0034, 0.3208], ["Si", 0.4991, 0.7473, 0.3199], ["Si", 0.7509, 0.5007, 0.3222], ["Si", 0.125, 0.125, 0.2806], ["Si", 0.375, 0.375, 0.2806], ["Si", 0.125, 0.625, 0.2806], ["Si", 0.375, 0.875, 0.2806], ["Si", 0.625, 0.125, 0.2806], ["Si", 0.875, 0.375, 0.2806], ["Si", 0.625, 0.625, 0.2806], ["Si", 0.875, 0.875, 0.2806], ["Si", 0.0, 0.0, 0.2405], ["Si", 0.25, 0.25, 0.2405], ["Si", 0.0, 0.5, 0.2405], ["Si", 0.25, 0.75, 0.2405], ["Si", 0.5, 0.0, 0.2405], ["Si", 0.75, 0.25, 0.2405], ["Si", 0.5, 0.5, 0.2405], ["Si", 0.75, 0.75, 0.2405], ["Si", 0.125, 0.375, 0.2004], ["Si", 0.375, 0.125, 0.2004], ["Si", 0.125, 0.875, 0.2004], ["Si", 0.375, 0.625, 0.2004], ["Si", 0.625, 0.375, 0.2004], ["Si", 0.875, 0.125, 0.2004], ["Si", 0.625, 0.875, 0.2004], ["Si", 0.875, 0.625, 0.2004], ["Si", 0.0, 0.25, 0.1603], ["Si", 0.25, 0.0, 0.1603], ["Si", 0.0, 0.75, 0.1603], ["Si", 0.25, 0.5, 0.1603], ["Si", 0.5, 0.25, 0.1603], ["Si", 0.75, 0.0, 0.1603], ["Si", 0.5, 0.75, 0.1603], ["Si", 0.75, 0.5, 0.1603], ["Si", 0.125, 0.125, 0.1203], ["Si", 0.375, 0.375, 0.1203], ["Si", 0.125, 0.625, 0.1203], ["Si", 0.375, 0.875, 0.1203], ["Si", 0.625, 0.125, 0.1203], ["Si", 0.875, 0.375, 0.1203], ["Si", 0.625, 0.625, 0.1203], ["Si", 0.875, 0.875, 0.1203], ["Si", 0.997, 0.0011, 0.0806], ["Si", 0.2533, 0.2512, 0.0787], ["Si", 0.0003, 0.4975, 0.0788], ["Si", 0.2515, 0.7493, 0.0807], ["Si", 0.4994, 0.0004, 0.0798], ["Si", 0.7491, 0.2518, 0.081], ["Si", 0.4975, 0.5004, 0.0795], ["Si", 0.7514, 0.7461, 0.0779], ["Si", 0.1319, 0.3797, 0.0375], ["Si", 0.37, 0.1176, 0.0381], ["Si", 0.1266, 0.8781, 0.0425], ["Si", 0.375, 0.6263, 0.0385], ["Si", 0.6142, 0.3644, 0.041], ["Si", 0.8779, 0.134, 0.0406], ["Si", 0.6273, 0.8784, 0.0387], ["Si", 0.8709, 0.6123, 0.0362], ["Si", 0.0353, 0.2226, 0.0014], ["Si", 0.2415, 0.9945, 0.9969], ["Si", 0.023, 0.7339, 0.0054], ["Si", 0.2303, 0.5313, 0.9961], ["Si", 0.5123, 0.2219, 0.9988], ["Si", 0.7298, 0.0348, 0.003], ["Si", 0.4677, 0.7852, 0.0021], ["Si", 0.7382, 0.4721, 0.9987], ["O", 0.3955, 0.6127, 0.5355], ["O", 0.2396, 0.219, 0.4416], ["O", 0.4351, 0.2329, 0.7899], ["O", 0.3607, 0.8815, 0.9947], ["O", 0.14, 0.1485, 0.6468], ["O", 0.4869, 0.9505, 0.5833], ["Si", 0.635, 0.6532, 0.8557], ["O", 0.8377, 0.0663, 0.631], ["O", 0.9312, 0.4508, 0.9069], ["O", 0.7881, 0.3718, 0.9663], ["O", 0.0785, 0.3654, 0.8347], ["Sr", 0.1539, 0.3611, 0.9103], ["O", 0.7261, 0.2315, 0.4494], ["O", 0.6991, 0.5346, 0.837], ["O", 0.9969, 0.2447, 0.5304], ["O", 0.1888, 0.3847, 0.6819], ["O", 0.5993, 0.1163, 0.6502], ["O", 0.2274, 0.9712, 0.948], ["O", 0.3753, 0.253, 0.5952], ["Sr", 0.5804, 0.6948, 0.4875], ["O", 0.5908, 0.9363, 0.5161], ["Sr", 0.5931, 0.9727, 0.7106], ["O", 0.6425, 0.5567, 0.9727], ["O", 0.7498, 0.8309, 0.7645], ["O", 0.73, 0.7529, 0.4428], ["O", 0.2341, 0.784, 0.6335], ["O", 0.872, 0.8689, 0.9], ["O", 0.1782, 0.1097, 0.8856], ["O", 0.9982, 0.2738, 0.9565], ["Sr", 0.2557, 0.8003, 0.5585], ["Si", 0.8551, 0.8633, 0.9465], ["O", 0.1565, 0.586, 0.8567], ["Si", 0.1839, 0.2342, 0.6843], ["O", 0.8129, 0.4754, 0.5826], ["Sr", 0.6993, 0.0714, 0.8883], ["Si", 0.7967, 0.8485, 0.8108], ["O", 0.8435, 0.2339, 0.8975], ["Si", 0.6963, 0.2644, 0.7353], ["O", 0.7531, 0.2894, 0.6267], ["O", 0.486, 0.6527, 0.8554], ["Sr", 0.2699, 0.5013, 0.4734], ["Si", 0.4744, 0.0023, 0.5381], ["O", 0.8982, 0.6668, 0.7248], ["O", 0.8386, 0.7192, 0.5755], ["Sr", 0.9666, 0.4497, 0.7218], ["O", 0.3328, 0.3121, 0.5157], ["Sr", 0.5228, 0.343, 0.644], ["O", 0.0139, 0.0192, 0.447], ["Si", 0.7416, 0.1582, 0.6515], ["O", 0.1015, 0.1986, 0.7231], ["Sr", 0.7189, 0.9331, 0.5784], ["O", 0.1923, 0.8378, 0.7079], ["Si", 0.9528, 0.8041, 0.5524], ["O", 0.5216, 0.3999, 0.5555], ["Sr", 0.2554, 0.0264, 0.739], ["O", 0.5501, 0.0369, 0.4368], ["Sr", 0.1487, 0.1225, 0.4958], ["O", 0.2727, 0.5012, 0.9515], ["O", 0.2909, 0.4408, 0.8052], ["O", 0.7521, 0.7674, 0.9628], ["O", 0.713, 0.8004, 0.6889], ["O", 0.1355, 0.1171, 0.9936], ["O", 0.5852, 0.3457, 0.7188], ["Si", 0.2972, 0.7848, 0.678], ["O", 0.6232, 0.1259, 0.9845], ["Si", 0.644, 0.6801, 0.9475], ["O", 0.5062, 0.1569, 0.5358], ["Sr", 0.3633, 0.3867, 0.7381], ["Si", 0.5227, 0.1124, 0.7897], ["O", 0.0582, 0.7189, 0.5325], ["O", 0.9808, 0.8093, 0.9648], ["O", 0.5092, 0.7429, 0.9543], ["Sr", 0.3136, 0.6796, 0.9084], ["Sr", 0.0301, 0.9332, 0.654], ["O", 0.6799, 0.6571, 0.9019], ["Sr", 0.2338, 0.2078, 0.8248], ["O", 0.4168, 0.8773, 0.6785], ["O", 0.7791, 0.5768, 0.5124], ["O", 0.4974, 0.5321, 0.4464], ["O", 0.8716, 0.8796, 0.5203], ["Si", 0.8018, 0.4376, 0.63], ["O", 0.824, 0.9912, 0.8209], ["Si", 0.2772, 0.0173, 0.9058], ["Sr", 0.4522, 0.8695, 0.8294], ["Sr", 0.4873, 0.2312, 0.461], ["O", 0.0122, 0.8917, 0.5855], ["O", 0.3428, 0.644, 0.6875], ["O", 0.3501, 0.3116, 0.885], ["Sr", 0.93, 0.0918, 0.7582], ["O", 0.7714, 0.1865, 0.6988], ["Sr", 0.9408, 0.6535, 0.8817], ["Si", 0.1538, 0.4891, 0.8187], ["O", 0.5598, 0.0607, 0.832], ["Si", 0.8215, 0.7929, 0.7215], ["O", 0.9379, 0.4313, 0.6478], ["O", 0.8088, 0.3193, 0.7613], ["Si", 0.4514, 0.2353, 0.9103], ["O", 0.9208, 0.9062, 0.7174], ["O", 0.4542, 0.9955, 0.7678], ["O", 0.6435, 0.1435, 0.7607], ["Si", 0.4235, 0.2795, 0.5514], ["O", 0.4275, 0.5411, 0.6112], ["O", 0.8775, 0.3738, 0.4149], ["Sr", 0.5574, 0.679, 0.6559], ["O", 0.3717, 0.3772, 0.4101], ["O", 0.4518, 0.2721, 0.9575], ["O", 0.2909, 0.8932, 0.8782], ["Si", 0.8811, 0.3318, 0.931], ["Si", 0.7656, 0.5966, 0.5585], ["O", 0.333, 0.9831, 0.5242], ["O", 0.2159, 0.7113, 0.4443], ["O", 0.3295, 0.1957, 0.6933], ["Sr", 0.8776, 0.3772, 0.4915], ["Sr", 0.987, 0.7344, 0.4638], ["O", 0.9214, 0.7718, 0.82], ["Sr", 0.8516, 0.366, 0.8378], ["O", 0.6893, 0.5065, 0.6501], ["O", 0.0339, 0.512, 0.4483], ["O", 0.1249, 0.6389, 0.9868], ["Sr", 0.7558, 0.9943, 0.4664], ["O", 0.6166, 0.6233, 0.5688], ["O", 0.6777, 0.7882, 0.8365], ["O", 0.1176, 0.0202, 0.7936], ["O", 0.3837, 0.8692, 0.416], ["O", 0.4129, 0.0863, 0.9091], ["Sr", 0.3715, 0.0609, 0.632], ["Sr", 0.2155, 0.5462, 0.6363], ["Sr", 0.03, 0.9665, 0.8563], ["Sr", 0.4901, 0.4088, 0.84], ["O", 0.0843, 0.5409, 0.7795], ["O", 0.8026, 0.9952, 0.9614], ["Sr", 0.0655, 0.7549, 0.7638], ["Si", 0.4829, 0.5431, 0.5669], ["O", 0.8794, 0.8785, 0.407], ["Sr", 0.9851, 0.2312, 0.5978], ["O", 0.5803, 0.2607, 0.8893]]}, "definitions": "The barrier for holes is the channel's valence edge less the insulator's, and that for electrons is the insulator's conduction edge less the channel's. By our own rule, the glass's valence edge passes over one filled level for every 20 anions, which in oxides usually puts it 0.2 to 0.7 eV under the highest, and with nitrogen can put it further. Its conduction edge passes over up to as many empty levels that are spread over fewer than ten atoms.", "run_times": ["r²SCAN and HSE06 on the channel's crystal in our DFT code (8 atoms): 26 s on 16 vCPUs (Intel Xeon).", "melt, quench and vibrations of the glass with PET-MAD, 6 runs (108 atoms): 1,565 to 3,192 s each on 4 vCPUs (AMD EPYC).", "r²SCAN relaxation of the glass in our DFT code, 6 runs (108 atoms): 127 to 496 s each on 16 vCPUs (AMD EPYC, Intel Xeon).", "levels of the glass in our DFT code, once with HSE06 and twice with dielectric-dependent PBE0, 6 runs (108 atoms): 203 to 370 s each on 16 vCPUs (AMD EPYC, Intel Xeon).", "melt and quench of the insulator on the channel with PET-MAD, 10 runs (224 atoms): 616 to 2,102 s each on 16 vCPUs (AMD EPYC, Intel Xeon).", "r²SCAN relaxation of the stack in our DFT code, 10 runs (224 atoms): 123 to 232 s each on 16 vCPUs (AMD EPYC, Intel Xeon)."]}